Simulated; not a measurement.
{"formula": "VCr2Rh5", "space_group": "I4/mmm", "property": "magnetic ground state among collinear orders", "method": {"name": "r²SCAN", "program": "dft", "known_error": "On metals of V to Ni other than oxides and halides in our tests, it told rightly whether a magnet has a net moment or is an antiferromagnet in 82 of 96, made strong magnets' net moments 14% too large on average, and gave moments to 13 of 22 that have no magnetic order. Its competing phases and elements may have used any of our builds. Put on one zero, their energies agreed within 0.13 meV per atom in nine of ten, but about one magnetic run in fifty ended in another state."}, "notes": ["The moments are spins alone, and a site's is that within a sphere whose radius is about 0.4 of its atom's shortest bond.", "A label such as Rh1 counts that element's sites, in the structure's order.", "Moments that are too large can reverse the polarisation's sign, as they do in iron.", "r²SCAN puts the magnetic metals Cr, Fe and Co too low in energy beside many of their compounds, so one that has been made can seem unstable, most of all where that element is among its competing phases.", "In our tests r²SCAN made most magnetic metals' net moments too large, a few by over half. A weak moment can be several times too large, and even a large one may not be real."], "caution": "Some of these results are doubtful; see the notes after them.", "values": {"magnetic_order": "ferrimagnetic", "kind_of_order_is_decided_in_this_method": true, "net_moment_μB_per_formula_unit": 3.22, "magnetisation_T": 0.35, "site_moments_μB": {"V": -1.37, "Cr": 2.71, "Rh1": -0.35, "Rh2": -0.16}, "spin_polarisation_at_fermi_level_percent": -6, "list_of_orders": [{"order": "the ground state's order (spins opposed in all of the Cr–V pairs at 2.70 Å, none of the Cr–Cr pairs at 3.72 Å and none at 3.82 Å)", "energy_meV_per_magnetic_atom": 0}, {"order": "spins opposed in half of the Cr–V pairs at 2.70 Å, all of the Cr–Cr pairs at 3.72 Å and all at 3.82 Å (0.9 μB on V)", "energy_meV_per_magnetic_atom": 18.7}, {"order": "spins opposed in all of the Cr–V pairs at 2.70 Å, all of the Cr–Cr pairs at 3.72 Å and none at 3.82 Å", "energy_meV_per_magnetic_atom": 72}]}, "structure": {"cell": {"a": 5.398, "c": 7.441}, "sites": [["V", "2a", 0, 0, 0], ["Cr", "4c", 0, 0.5, 0], ["Rh", "2b", 0, 0, 0.5], ["Rh", "8f", 0.25, 0.25, 0.25]], "relaxed_in": "r²SCAN", "starting_structure": "a calculated one from the Alexandria database"}, "ground_state": {"method": "r²SCAN", "program": "dft", "energy_above_hull_meV_per_atom": 86}, "notes_on_the_results": {"notes": ["By their coarse meshes of k-points, the list's energies can be several meV off.", "The polarisation is averaged over about 0.1 eV, and is negative since it favours the minority spin.", "Spins are opposed in all of the Cr–V pairs at 2.70 Å and in none of the Cr–Cr pairs at 3.72 Å.", "This is the lowest state found from ten collinear starts. The list's distances and energies, per V or Cr atom, are from rougher runs with fewer k-points, on the structure relaxed from parallel spins. Some spins of a parallel start turned over by themselves, so there is no relaxed parallel state to compare with. The list leaves out further states, from +93 up."]}}